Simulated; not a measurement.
{"material": "amorphous Zr₀.₉Mg₀.₁O₁.₉ on 4H-SiC", "family": "amorphous insulators on GaN and silicon carbide", "design": {"channel": "4H-SiC", "host": "Zr", "guest": "Mg", "share": 0.1, "nitrogen": 0}, "what": "band alignment of amorphous Zr₀.₉Mg₀.₁O₁.₉ on 4H-SiC(0001)", "method": "The line-up is the mean of 10 stacks in r²SCAN, and the insulator's edges are the median of 6 vibrating cells in dielectric-dependent PBE0. All were quenched with the learned potential PET-MAD. The channel's edges are HSE06's, with spin–orbit coupling. The code is our DFT code, but for the channel's lattice and spin–orbit shift and the permittivity, which are VASP's. The interfaces are abrupt, with no interlayer. A stack has a gap if r²SCAN gives it over 0.3 eV at its one k-point. The others are averaged in, and the barriers are unsound if they are the majority. The optical permittivity is from r²SCAN in VASP.", "check_against_measurements": {"summary": "Barriers for holes were compared with 18 photoemission values from three groups, mostly of simple oxides on GaN. A change of insulator within one group's values was 0.63 eV off, against 1.03 eV for predicting no change, but among the metal oxides alone it was hardly better than predicting no change. Barriers for electrons failed the same check (1.6 eV off, no better than no change), and oxynitrides, the interface's own dipole and the other properties are unchecked.", "properties": {"barrier for holes": {"bar": "missed, with an error in a change of 0.63 eV, where 0.5 was allowed and predicting no change gives 1.03", "least_change_taken_as_resolved": "0.65 eV"}}, "failed": {"barrier for electrons": "an error in a change of 1.63 eV, against a bar of 0.50 and 1.60 for predicting no change"}}, "known_limit": "Against 12 measured cases on GaN and SiC, ten of this method's conduction edges were within about 0.8 eV, as often high as low. MgO's was about 3 eV too low, and that of an oxide of Al and Ti 1.5 eV too high. So a change in the barrier for electrons between insulators was no better than predicting none.", "caveats": ["By our own rule, a cell is partly crystallised if its cations' strongest Bragg peak is over half a perfect crystal's. Glassy ones have 0.15 to 0.4 of it, and some lie between.", "The hybrid's gaps of these glasses can miss those of real films by about 2 eV either way. Silica's is 9.9 eV against a measured 8.9 (Afanas'ev and Stesmans, 2000), and MgO's barriers on GaN are 2.3 eV for holes and 0.1 for electrons, against a measured 1.2 and 2.8 (Supardan and colleagues, 2019)."], "percent_of_stacks_with_a_gap": 100.0, "channel_gap_ev": 3.137, "values": {"electron_barrier_ev": 0.352, "hole_barrier_ev": 2.031, "insulator_gap_ev": 5.52, "density_g_cm3": 5.199, "optical_permittivity": 4.479}, "standard_errors_of_sampling": {"electron_barrier_ev": 0.084, "hole_barrier_ev": 0.085, "insulator_gap_ev": 0.037, "density_g_cm3": 0.022, "optical_permittivity": 0.033}, "partly_crystallised_but_counted_with_the_rest": {"stacks": "1 of 10", "cells_of_the_glass": "1 of 6"}, "definitions": "The barrier for holes is the channel's valence edge less the insulator's, and that for electrons is the insulator's conduction edge less the channel's. By our own rule, the glass's valence edge passes over one filled level for every 20 anions, which in oxides usually puts it 0.2 to 0.7 eV under the highest, and with nitrogen can put it further. Its conduction edge passes over up to as many empty levels that are spread over fewer than ten atoms.", "run_times": ["r²SCAN and HSE06 on the channel's crystal in our DFT code (8 atoms): 8 s on 16 vCPUs (Intel Xeon).", "melt, quench and vibrations of the glass with PET-MAD, 6 runs (104 atoms): 2,527 to 2,628 s each on 4 vCPUs (AMD EPYC).", "r²SCAN relaxation of the glass in our DFT code, 6 runs (104 atoms): 164 to 568 s each on 16 vCPUs (AMD EPYC).", "levels of the glass in our DFT code, once with HSE06 and twice with dielectric-dependent PBE0, 6 runs (104 atoms): 197 to 679 s each on 16 vCPUs (AMD EPYC, Intel Xeon).", "melt and quench of the insulator on the channel with PET-MAD, 10 runs (273 atoms): 1,093 to 2,692 s each on 16 vCPUs (AMD EPYC).", "r²SCAN relaxation of the stack in our DFT code, 10 runs (369 atoms): 146 to 376 s each on 16 vCPUs (AMD EPYC, Intel Xeon)."]}